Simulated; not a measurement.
{"formula": "Na2MnGe2Se6", "space_group": "I4/mcm", "property": "relaxed structure and ground state", "method": {"name": "r²SCAN+D4", "program": "dft", "in_general": "The crystal is relaxed with density functional theory in a plane-wave PAW code, using r²SCAN+D4, with spin. That is r²SCAN, a meta-GGA functional, with the D4 correction for dispersion forces. DFT starts from a learned potential's guess (PET-MAD or PET-OMat) where that lies near the starting structure, and from the starting structure too where the guess goes far. A few collinear magnetic orders are tried wherever a moment survives, and the relaxation keeps the starting symmetry unless such an order lowers it. All this is at 0 K, for perfectly ordered crystals, without zero-point energy, spin–orbit coupling or a Hubbard U. D4 adds an attraction between pairs of atoms, whose strength goes by their elements, their numbers of neighbours and their estimated charges, and a term for triples. For many elements the pairs' strength can change abruptly with the number of neighbours, which put steps of up to 40 meV per atom in the energies of their measured crystals as we scaled the cells. Such steps turned up with Be, Na, Mg, K, Ca, Cr, Mn, Fe, Co, Ni, Rb, Sr, Tc, Ru, Pd, In, Sn, Cs, Ba, Eu, Re, Os, Tl and Pb, though seldom with some of them. Smaller ones, of up to about 7 meV per atom, also turned up with some of the other elements, most often Mo and W."}, "notes": ["The dispersion term of r²SCAN+D4 can change abruptly with an atom's number of neighbours. As we scaled measured crystals' cells, this put steps of up to 18 meV per atom in the energies of some with Na, and of up to 36 meV per atom in the energies of some with Mn. We didn't check this crystal or its elements' references for such a step. One could make its cell and energy wrong."], "values": {"volume_Å3_per_atom": 26.13, "density_g_per_cm3": 4.16, "formation_energy_eV_per_atom": -0.76, "band_gap_eV": 1.6, "least_direct_gap_eV": 1.63, "magnetic_order": "antiferromagnetic", "net_spin_moment_μB_per_formula_unit": 0.0, "largest_atomic_spin_moment_μB": 4.3}, "structure": {"cell": {"a": 7.778, "c": 19.003}, "sites": [["Na", "8f", 0, 0, 0.1135], ["Mn", "4b", 0, 0.5, 0.25], ["Ge", "8g", 0, 0.5, 0.0846], ["Se", "8h", 0.1631, 0.6631, 0], ["Se", "16l", 0.1702, 0.6702, 0.3412]], "relaxed_in": "r²SCAN+D4", "starting_structure": "a measured one from the Crystallography Open Database", "before_relaxation": {"space_group": "I4/mcm", "cell": {"a": 7.772, "c": 19.077}, "sites": [["Na", "8f", 0, 0, 0.113], ["Mn", "4b", 0, 0.5, 0.25], ["Ge", "8g", 0, 0.5, 0.0842], ["Se", "8h", 0.1624, 0.6624, 0], ["Se", "16l", 0.1705, 0.6705, 0.3423]]}}, "measured": ["Measured at 153 K: a = 7.772 Å and c = 19.077 Å (Zhou et al., Journal of Materials Chemistry C, 2016; COD 7235124). The relaxed volume is 0.2% smaller. In the measured cell, the relaxed fractional coordinates put every atom within 0.03 Å of its measured place."], "notes_on_the_results": {"notes": ["Relaxed Na₂MnGe₂Se₆: space group I4/mcm, 22 atoms in the primitive cell, 26.13 Å³ per atom, 4.16 g/cm³", "Neighbours: Na has 8 Se (4 at 3.01 and 4 at 3.62 Å). Mn has 4 Se at 2.55 Å [MnSe₄ tetrahedron, angles 94 to 117°]. Ge has 4 Se (2 at 2.34 and 2 at 2.41 Å) [GeSe₄ tetrahedron, angles 96 to 114°]. Se1 has 2 Ge at 2.41 Å (84° apart) and 4 Na at 3.62 Å. Se2 has 1 Ge at 2.34 Å, 1 Mn at 2.55 Å (Ge–Se–Mn 80°) and 2 Na at 3.01 Å. The shortest Mn–Ge distance is 3.14 Å, Ge–Ge 3.22 Å and Na–Ge 3.93 Å.", "DFT ends in this structure both from the starting structure and from a learned potential's guess.", "Formation energy: −0.760 eV per atom, from bcc Na (space group Im-3m), antiferromagnetic δ-Mn (space group Im-3m, not its usual form), Ge (space group Fd-3m) and trigonal Se (space group P3_121).", "Magnetism: antiferromagnetic, with no net moment. Spins are opposed in all of the Mn–Mn pairs at 5.50 Å and in none at 7.78 Å. The spins form alternating (100) layers, 3.9 Å apart. The moments within atomic spheres, whose radii are about 0.4 of each atom's shortest bond and so grow with it, are Mn ±4.30 μB.", "This is the lowest state found from seven collinear starts. On the structure relaxed from parallel spins, rougher runs with fewer k-points give the states these energies in meV per Mn, by the share of Mn–Mn pairs that are opposed: this order (all at 5.50 Å and none at 9.50 Å), −6.9; half at 5.50 Å and half at 9.50 Å, −5.5; none at 5.50 Å and all at 9.50 Å, −5.1; all at 5.50 Å and all at 9.50 Å, −4.3; parallel, 0. With the full k-points, and relaxed only where that promised a gain, this state lies 7.6 meV per Mn below parallel spins. Relaxing this order promised next to no gain, so its structure is the one to which the parallel start relaxed. The list leaves out further states, from −4.3 up.", "Band gap (r²SCAN+D4): 1.60 eV, indirect. The least direct gap is 1.63 eV. That is in the zone of the magnetic cell, which is twice as large as the crystal's primitive cell and folds its bands."]}, "run_times": {"this_calculation": ["r²SCAN+D4 single point, 8 runs (spin-polarised): from 25 s (22 atoms, 9 k-points, light settings) to 64 s (44 atoms, 8 k-points, light settings) on 4 vCPUs, summing to 5.3 min.", "r²SCAN+D4 single point, 6 runs (spin-polarised): from 13 s (44 atoms, 8 k-points, light settings) to 52 s (44 atoms, 32 k-points) on 16 vCPUs (Intel Xeon), summing to 2.6 min.", "r²SCAN+D4 relaxation, 2 runs (22 atoms, spin-polarised): 21 s (16 k-points, 7 steps) and 21 s (9 k-points, 5 steps) on 16 vCPUs.", "r²SCAN+D4 single point with band energies, 3 runs (44 atoms, 32 k-points, spin-polarised): from 43 s (bands at 7 k-points) to 3.7 min (bands at 16 k-points) on 16 vCPUs, summing to 6.2 min.", "Together these used 2.9 vCPU-hours."]}}